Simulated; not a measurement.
{"formula": "Ba2Pd3P", "space_group": "Pmm2", "property": "relaxed structure and formation energy", "method": {"name": "r²SCAN", "program": "dft", "known_error": "On alloys and other crystals with few anions or none in our tests, it missed measured formation enthalpies by 0.05 eV per atom and volumes by 1.5% on average. Its competing phases and elements may have used any of our builds. Put on one zero, their energies agreed within 0.13 meV per atom in nine of ten, but about one magnetic run in fifty ended in another state."}, "notes": ["A learned potential took the relaxation's first steps, and DFT finished it. No distortion of lower symmetry was looked for, except any that an order of spins or orbitals brings, so the crystal may be unstable against one.", "The hull is built from a list of measured and predicted phases of these elements, in the same method. Most of those were relaxed by a learned potential and then loosely by DFT, which in a few left the potential's cell as it was.", "In our tests the cohesive energies of 22 transition metals missed by 0.4 eV per atom on average, and a compound carries its elements' errors in proportion.", "The states at the Fermi level are averaged over about 0.1 eV.", "A label such as Ba1 counts that element's sites, in the structure's order.", "The formation energy is relative to bcc Ba, fcc Pd (ferromagnetic in r²SCAN, unlike the real metal; the moments lower that metal by about 10 meV per Pd atom) and black P (measured enthalpies usually start from red P or else from white P, which lies higher).", "Our list of phases has no other structure of this formula, so none was compared."], "values": {"formation_energy_eV_per_atom": -0.783, "energy_above_hull_meV_per_atom": 95, "cohesive_energy_eV_per_atom": 4.08, "band_gap_eV": 0.0, "states_at_fermi_level_per_eV_per_atom": 0.44, "unenhanced_sommerfeld_coefficient_mJ_per_K2_per_mol_of_atoms": 1.05, "density_g_per_cm3": 6.83, "volume_Å3_per_atom": 25.3, "magnetic_order": "none", "dimensions_of_bonding": 3, "is_polar": true, "nearest_neighbours_Å": {"Pd–P": 2.35, "Pd–Pd": 2.67, "Ba–Pd": 3.28}, "neighbours": {"Ba1": "8 Pd (4 at 3.28, 2 at 3.36 and 2 at 3.49 Å) and 4 P at 3.44 Å", "Ba2": "10 Pd (4 at 3.37, 4 at 3.46 and 2 at 3.69 Å) and 2 P at 3.40 Å", "Pd1": "3 Pd (1 at 2.67 and 2 at 2.70 Å) and 6 Ba (4 at 3.37 and 2 at 3.49 Å)", "Pd2": "2 P at 2.36 Å (128° apart), 1 Pd at 2.67 Å and 6 Ba (2 at 3.36 and 4 at 3.46 Å)", "Pd3": "1 P at 2.35 Å, 2 Pd at 2.70 Å and 6 Ba (4 at 3.28 and 2 at 3.69 Å)", "P": "3 Pd (1 at 2.35 and 2 at 2.36 Å) and 6 Ba (2 at 3.40 and 4 at 3.44 Å)"}, "lowest_mixture_of_other_formulas": [{"formula": "BaPd2", "space_group": "Fd-3m", "share_of_atoms": 0.5, "formation_energy_eV_per_atom": -0.648, "structure_is_from": "the Materials Project"}, {"formula": "BaPdP", "space_group": "P2_1/c", "share_of_atoms": 0.5, "formation_energy_eV_per_atom": -1.107, "structure_is_from": "the Materials Project"}], "energy_above_that_mixture_meV_per_atom": 95}, "structure": {"cell": {"a": 4.249, "b": 4.632, "c": 7.714}, "sites": [["Ba", "1a", 0, 0, 0], ["Ba", "1c", 0.5, 0, 0.4961], ["Pd", "1b", 0, 0.5, 0.3382], ["Pd", "1b", 0, 0.5, 0.6849], ["Pd", "1d", 0.5, 0.5, 0.1229], ["P", "1d", 0.5, 0.5, 0.8185]], "relaxed_in": "r²SCAN", "before_relaxation": {"source": "a calculated one from the Alexandria database", "space_group": "Pmm2", "cell": {"a": 4.328, "b": 4.662, "c": 7.724}, "sites": [["Ba", "1a", 0, 0, 0], ["Ba", "1c", 0.5, 0, 0.4954], ["Pd", "1b", 0, 0.5, 0.3368], ["Pd", "1b", 0, 0.5, 0.6891], ["Pd", "1d", 0.5, 0.5, 0.121], ["P", "1d", 0.5, 0.5, 0.8156]]}}, "notes_on_the_results": {"notes": ["Through its 4 P, Ba1 shares edges with 6 Ba, and corners with 8 Ba (Ba–P–Ba 132 to 139°). Through its 2 P, Ba2 shares edges with 2 Ba, and corners with 6 Ba (Ba–P–Ba 86 to 139°). That count leaves out Pd.", "No lower state came from starting with parallel or opposed spins."]}, "run_times": {"relaxation_and_ground_state": ["The learned potential PET-MAD, first guess at the structure, which DFT may not use (6 atoms): 14 s on 4 vCPUs (AMD EPYC).", "r²SCAN single point, 11 runs: from 11 s (6 atoms, 216 k-points, light settings) to 80 s (12 atoms, 108 k-points, spin-polarised, light settings) on 4 vCPUs (Intel Xeon), summing to 6.1 min.", "r²SCAN single point (12 atoms, 108 k-points, spin-polarised, light settings): 14 s on 16 vCPUs (Intel Xeon).", "r²SCAN relaxation (6 atoms, 240 k-points, 7 steps): 34 s on 4 vCPUs (Intel Xeon).", "r²SCAN single point with band energies (6 atoms, 320 k-points, bands at 254 k-points): 9 s on 16 vCPUs (AMD EPYC).", "Together these used 34 vCPU-minutes."]}}